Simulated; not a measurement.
{"material": "amorphous Ti₀.₆Zr₀.₄O₂ on InGaAs₂", "family": "amorphous insulators on silicon, germanium and other cubic channels", "design": {"channel": "InGaAs2", "host": "Ti", "guest": "Zr", "share": 0.4, "nitrogen": 0}, "what": "one cell of amorphous Ti₀.₆Zr₀.₄O₂", "formula": "Ti21Zr14O70", "method": "Quenched from the melt with the learned potential PET-MAD, which also gave the vibrations, and relaxed with its cell in r²SCAN (our DFT code). The gap with vibrations is from one snapshot, so its difference from the gap at rest is noisy. A gap is at Γ. It passes over one filled level for every 20 anions, and up to as many empty ones that are spread over fewer than ten atoms. The optical permittivity is from r²SCAN in VASP.", "check_against_measurements": {"summary": "This method failed its check, against internal photoemission from one group on 12 channels and photoemission from seven groups on silicon. Between channels, a change in the insulator's conduction edge over the channel's valence edge was 0.68 eV off (root mean square), where 0.5 was allowed and predicting no change gives 0.70. A change of insulator was 0.69 eV off for electrons, against 0.64, and 0.87 for holes, against 0.92. Without silica, both were about twice as far off as predicting no change. Against internal photoemission, the conduction edges of insulators other than silica lay 0.5 eV too low on silicon, on average, and 0.5 eV too high on germanium. Barriers for holes were 0.7 eV too high on average, and Al₂O₃'s and HfO₂'s on silicon 0.9 to 2.3 eV too high. Nine of the alloy channels weren't compared, SiGe among them. The channel's gap, which the barrier for electrons subtracts, is unchecked, as are the density, the permittivity and the bonds.", "properties": {}}, "caveats": ["By our own rule, a cell is partly crystallised if its cations' strongest Bragg peak is over half a perfect crystal's. Glassy ones have 0.15 to 0.4 of it, and some lie between.", "The hybrid's gaps of these glasses can miss those of real films by about 2 eV either way. Silica's is 9.9 eV against a measured 8.9 (Afanas'ev and Stesmans, 2000)."], "quench_ps": 14.1, "partly_crystallised": false, "density_g_cm3": 4.092, "optical_permittivity_zz": 4.506, "gap_ev": {"r2scan": 3.479, "hse06": 4.666, "dielectric_dependent_pbe0": 5.163, "dielectric_dependent_pbe0_with_vibrations": 5.195}, "cations": {"Ti": {"anions_around": 5.19, "median_bond_angstrom": 1.901}, "Zr": {"anions_around": 6.786, "median_bond_angstrom": 2.151}}, "largest_force_left_ev_angstrom": 0.033, "structure_from_learned_potential": {"lattice_angstrom": [[11.144, 0.0, 0.0], [0.0, 11.144, 0.0], [0.0, 0.0, 11.144]], "sites_fractional": [["Ti", 0.0836, 0.6174, 0.5777], ["O", 0.7535, 0.423, 0.0959], ["Ti", 0.8148, 0.8196, 0.648], ["Zr", 0.3506, 0.9135, 0.9197], ["Ti", 0.2769, 0.7848, 0.3732], ["O", 0.8324, 0.1468, 0.1673], ["O", 0.342, 0.7467, 0.8724], ["Zr", 0.9143, 0.0845, 0.0056], ["Zr", 0.2233, 0.6128, 0.8687], ["O", 0.9314, 0.284, 0.3862], ["Zr", 0.6776, 0.3246, 0.7047], ["O", 0.5325, 0.5611, 0.9865], ["O", 0.9038, 0.7868, 0.2851], ["O", 0.4917, 0.5362, 0.4907], ["O", 0.7228, 0.1322, 0.3706], ["O", 0.826, 0.9068, 0.4653], ["O", 0.7991, 0.7146, 0.7706], ["Ti", 0.6069, 0.1391, 0.9294], ["O", 0.4751, 0.0446, 0.9284], ["O", 0.5106, 0.0809, 0.2477], ["O", 0.005, 0.0412, 0.375], ["Ti", 0.4911, 0.4223, 0.91], ["O", 0.3355, 0.6552, 0.2844], ["Ti", 0.9146, 0.6413, 0.8576], ["Ti", 0.6758, 0.0967, 0.213], ["O", 0.4262, 0.3247, 0.0162], ["Zr", 0.7193, 0.7829, 0.3431], ["O", 0.0656, 0.7315, 0.8449], ["O", 0.0375, 0.0409, 0.1465], ["O", 0.6659, 0.926, 0.6329], ["O", 0.1877, 0.9124, 0.9956], ["O", 0.967, 0.7638, 0.5755], ["O", 0.8072, 0.38, 0.5798], ["O", 0.7085, 0.7001, 0.508], ["Ti", 0.4312, 0.2172, 0.1571], ["O", 0.9798, 0.5756, 0.7024], ["O", 0.9341, 0.2678, 0.0021], ["Zr", 0.451, 0.6578, 0.1146], ["Ti", 0.6792, 0.4754, 0.2268], ["O", 0.0716, 0.7063, 0.1275], ["O", 0.8064, 0.136, 0.5786], ["O", 0.1977, 0.9341, 0.4644], ["Ti", 0.9365, 0.1221, 0.6913], ["Ti", 0.9596, 0.157, 0.274], ["O", 0.4746, 0.3316, 0.7412], ["Ti", 0.4995, 0.9096, 0.2278], ["O", 0.3086, 0.2107, 0.6612], ["O", 0.0508, 0.4638, 0.5213], ["Ti", 0.8163, 0.3597, 0.9579], ["O", 0.2412, 0.9637, 0.7722], ["O", 0.2051, 0.452, 0.2756], ["O", 0.4158, 0.3154, 0.2806], ["O", 0.9847, 0.5134, 0.2001], ["Zr", 0.2239, 0.0584, 0.5969], ["Zr", 0.2023, 0.0559, 0.2915], ["O", 0.3846, 0.7861, 0.491], ["O", 0.3546, 0.4918, 0.8334], ["O", 0.8646, 0.66, 0.0143], ["O", 0.1043, 0.2273, 0.2527], ["O", 0.2168, 0.1683, 0.4398], ["Zr", 0.0648, 0.9176, 0.8159], ["O", 0.6041, 0.1453, 0.7578], ["O", 0.1425, 0.3844, 0.7596], ["O", 0.8507, 0.2613, 0.7749], ["Zr", 0.9738, 0.3927, 0.6984], ["Ti", 0.7148, 0.0174, 0.5035], ["O", 0.6849, 0.9353, 0.207], ["O", 0.2168, 0.5969, 0.6701], ["O", 0.9571, 0.9014, 0.9835], ["O", 0.6362, 0.5007, 0.7066], ["O", 0.8756, 0.4732, 0.8572], ["Ti", 0.0734, 0.8762, 0.1024], ["O", 0.2892, 0.6036, 0.0594], ["Ti", 0.1395, 0.5471, 0.1304], ["Ti", 0.9094, 0.6489, 0.1703], ["O", 0.352, 0.9225, 0.2966], ["Ti", 0.7814, 0.2806, 0.4522], ["O", 0.0319, 0.228, 0.6187], ["Ti", 0.4788, 0.1752, 0.655], ["O", 0.0577, 0.0003, 0.6394], ["O", 0.6972, 0.3752, 0.3499], ["O", 0.1379, 0.8752, 0.2641], ["Zr", 0.1328, 0.3393, 0.4017], ["O", 0.5558, 0.7531, 0.2569], ["O", 0.6521, 0.3238, 0.8966], ["Zr", 0.3831, 0.4806, 0.353], ["O", 0.881, 0.9362, 0.734], ["O", 0.284, 0.4039, 0.4949], ["O", 0.7556, 0.6192, 0.255], ["O", 0.5873, 0.2418, 0.5536], ["O", 0.5235, 0.739, 0.6657], ["O", 0.0113, 0.0928, 0.8492], ["O", 0.4429, 0.846, 0.0805], ["Ti", 0.5027, 0.8698, 0.5677], ["O", 0.6016, 0.1965, 0.0929], ["O", 0.3009, 0.1219, 0.1539], ["Ti", 0.592, 0.6092, 0.5943], ["O", 0.135, 0.7072, 0.4358], ["O", 0.1029, 0.5169, 0.9784], ["O", 0.5203, 0.5172, 0.2221], ["Zr", 0.2977, 0.3985, 0.6814], ["O", 0.7424, 0.0603, 0.9536], ["O", 0.588, 0.9164, 0.4221], ["Zr", 0.0166, 0.8614, 0.4238], ["O", 0.4222, 0.0145, 0.6071]]}, "structure_after_r2scan": {"lattice_angstrom": [[11.267, 0.162, -0.214], [0.162, 11.146, 0.08], [-0.214, 0.08, 11.001]], "sites_fractional": [["Ti", 0.0775, 0.6147, 0.5765], ["O", 0.7546, 0.4249, 0.0922], ["Ti", 0.8149, 0.8142, 0.6497], ["Zr", 0.3503, 0.9186, 0.9194], ["Ti", 0.2743, 0.7868, 0.3755], ["O", 0.8304, 0.1227, 0.1672], ["O", 0.3467, 0.7503, 0.8732], ["Zr", 0.9086, 0.0758, 0.0005], ["Zr", 0.2287, 0.6198, 0.8678], ["O", 0.9283, 0.2871, 0.377], ["Zr", 0.6743, 0.3174, 0.6977], ["O", 0.5317, 0.5596, 0.9879], ["O", 0.9074, 0.7833, 0.2965], ["O", 0.4981, 0.54, 0.4922], ["O", 0.7128, 0.1366, 0.3694], ["O", 0.8231, 0.9127, 0.4661], ["O", 0.8118, 0.7104, 0.7752], ["Ti", 0.6027, 0.1387, 0.9287], ["O", 0.4706, 0.049, 0.9267], ["O", 0.5099, 0.0757, 0.242], ["O", 0.0045, 0.0495, 0.3703], ["Ti", 0.4938, 0.4223, 0.9075], ["O", 0.336, 0.6597, 0.2875], ["Ti", 0.9295, 0.6304, 0.8661], ["Ti", 0.6752, 0.0891, 0.2129], ["O", 0.4309, 0.3235, 0.0115], ["Zr", 0.7234, 0.7811, 0.3447], ["O", 0.0699, 0.7319, 0.8391], ["O", 0.0452, 0.0444, 0.1393], ["O", 0.6663, 0.9254, 0.635], ["O", 0.1915, 0.9048, 0.997], ["O", 0.9629, 0.7597, 0.5765], ["O", 0.8045, 0.3769, 0.5764], ["O", 0.7133, 0.7027, 0.5167], ["Ti", 0.4319, 0.2181, 0.1566], ["O", 0.9838, 0.5676, 0.704], ["O", 0.9263, 0.2579, 0.0135], ["Zr", 0.4496, 0.6616, 0.1121], ["Ti", 0.6794, 0.4813, 0.2202], ["O", 0.0759, 0.7067, 0.1363], ["O", 0.7967, 0.1407, 0.5781], ["O", 0.2009, 0.944, 0.467], ["Ti", 0.9297, 0.1159, 0.6907], ["Ti", 0.9602, 0.1643, 0.2637], ["O", 0.4731, 0.3346, 0.7371], ["Ti", 0.496, 0.908, 0.2375], ["O", 0.3048, 0.2133, 0.6621], ["O", 0.0496, 0.462, 0.5153], ["Ti", 0.8141, 0.3567, 0.9566], ["O", 0.2343, 0.9705, 0.7725], ["O", 0.2167, 0.453, 0.2645], ["O", 0.426, 0.3157, 0.2811], ["O", 0.9965, 0.5129, 0.2097], ["Zr", 0.2107, 0.0682, 0.5993], ["Zr", 0.2002, 0.0617, 0.2896], ["O", 0.3864, 0.7895, 0.494], ["O", 0.3517, 0.4903, 0.8347], ["O", 0.8741, 0.656, 0.0194], ["O", 0.1007, 0.2357, 0.2426], ["O", 0.2117, 0.1776, 0.4366], ["Zr", 0.0648, 0.9139, 0.8131], ["O", 0.6026, 0.1448, 0.7552], ["O", 0.141, 0.3757, 0.7573], ["O", 0.8492, 0.256, 0.7755], ["Zr", 0.9736, 0.3864, 0.6984], ["Ti", 0.7078, 0.018, 0.5042], ["O", 0.6845, 0.9263, 0.2146], ["O", 0.2135, 0.5931, 0.6705], ["O", 0.9603, 0.896, 0.9839], ["O", 0.641, 0.496, 0.7109], ["O", 0.883, 0.4661, 0.8593], ["Ti", 0.0799, 0.8768, 0.1045], ["O", 0.2882, 0.6039, 0.0591], ["Ti", 0.1421, 0.5502, 0.1268], ["Ti", 0.9158, 0.6497, 0.1805], ["O", 0.347, 0.9242, 0.2942], ["Ti", 0.785, 0.2805, 0.4456], ["O", 0.031, 0.2149, 0.6219], ["Ti", 0.4722, 0.1766, 0.6521], ["O", 0.0501, 0.9893, 0.6283], ["O", 0.6955, 0.3798, 0.3449], ["O", 0.1343, 0.8789, 0.2715], ["Zr", 0.1342, 0.3497, 0.388], ["O", 0.558, 0.7493, 0.2614], ["O", 0.653, 0.3194, 0.8943], ["Zr", 0.3901, 0.4811, 0.3537], ["O", 0.8811, 0.9366, 0.733], ["O", 0.2854, 0.4096, 0.4903], ["O", 0.7615, 0.6191, 0.2541], ["O", 0.5743, 0.2412, 0.549], ["O", 0.5305, 0.7394, 0.6715], ["O", 0.0094, 0.0876, 0.8485], ["O", 0.4411, 0.8489, 0.0834], ["Ti", 0.5019, 0.8731, 0.5722], ["O", 0.6031, 0.1942, 0.0938], ["O", 0.2991, 0.1324, 0.1569], ["Ti", 0.5979, 0.6107, 0.5993], ["O", 0.1375, 0.7157, 0.4462], ["O", 0.0973, 0.5311, 0.9692], ["O", 0.5204, 0.5209, 0.2223], ["Zr", 0.2929, 0.3994, 0.6808], ["O", 0.7367, 0.0542, 0.9513], ["O", 0.5815, 0.9182, 0.4241], ["Zr", 0.02, 0.872, 0.4357], ["O", 0.4183, 0.0159, 0.6111]]}, "run_times": ["r²SCAN and HSE06 on the channel's crystal in our DFT code (8 atoms): 279 s on 16 vCPUs (AMD EPYC).", "melt, quench and vibrations of the glass with PET-MAD, 6 runs (105 atoms): 2,243 to 2,755 s each on 4 vCPUs (AMD EPYC).", "r²SCAN relaxation of the glass in our DFT code, 6 runs (105 atoms): 144 to 437 s each on 16 vCPUs (AMD EPYC, Intel Xeon).", "levels of the glass in our DFT code, once with HSE06 and twice with dielectric-dependent PBE0, 6 runs (105 atoms): 324 to 544 s each on 16 vCPUs (AMD EPYC, Intel Xeon).", "melt and quench of the insulator on the channel with PET-MAD, 10 runs (241 atoms): 635 to 1,289 s each on 16 vCPUs (AMD EPYC, Intel Xeon).", "r²SCAN relaxation of the stack in our DFT code, 10 runs (241 atoms): 327 to 1,327 s each on 16 vCPUs (AMD EPYC, Intel Xeon)."]}